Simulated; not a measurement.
{"formula": "Cs2(UO2)2(SO4)3", "space_group": "P-42_1m", "property": "surface energy and band edges", "of": {"face": "(0 0 1)", "termination": "half a plane of Cs, with Cs at 1.11 Å beneath it as cut"}, "method": {"name": "r²SCAN on a slab, with HSE06 for the band edges that are marked so", "program": "dft", "known_error": "In our tests on ten faces, ionisation energies were on average 0.4 eV off in HSE06 and 0.8 in r²SCAN, and up to 1.1 and 1.7 too low (MgO), and seven faces' affinities 0.3 and 0.4 eV off on average, and up to 0.9 and 1.2; the surface energy is untested."}, "notes": ["The cut leaves half of one plane on each side, and a face that ends in a whole plane can have very different values.", "The cut breaks 25.6 Cs–O (3.41 to 3.80 Å) bonds per nm², for the two new faces together.", "The slab is bare and stoichiometric. A learned potential (PET-OMat) chose its cut and starting positions, from which r²SCAN relaxed it, with its middle held. A reconstruction may have been missed.", "The remaining notes are on the crystal's structure and ground state.", "Where empty 5f levels set the gap, that in r²SCAN can be far narrower than a hybrid functional's, and we haven't tested it against measurement.", "With spin–orbit coupling a gap in r²SCAN is usually too narrow, so it needn't be nearer the real one than the gap without."], "caution": "The crystal's structure or ground state is in some doubt; see the notes after the results.", "structure": {"cell": {"a": 9.689, "c": 8.188}, "sites": [["Cs", "2a", 0, 0, 0], ["Cs", "2c", 0, 0.5, 0.135], ["U", "4e", 0.1941, 0.6941, 0.6373], ["S", "2b", 0, 0, 0.5], ["S", "4e", 0.3329, 0.8329, 0.2528], ["O", "4e", 0.1113, 0.6113, 0.4727], ["O", "4e", 0.2431, 0.7431, 0.1604], ["O", "4e", 0.2765, 0.7765, 0.8049], ["O", "4e", 0.3161, 0.8161, 0.432], ["O", "8f", 0.0188, 0.3055, 0.7889], ["O", "8f", 0.0827, 0.09, 0.3928]], "relaxed_in": "r²SCAN", "starting_structure": "a measured one from the Crystallography Open Database", "slab": {"atoms": 138, "thickness_A": 24.6, "surface_cell": {"a": 9.69, "b": 9.69, "gamma": 90.0}}}, "values": {"surface_energy_J_per_m2": 0.15, "ionisation_energy_eV": 6.18, "electron_affinity_eV": 3.7, "ionisation_energy_hse06_eV": 7.01, "electron_affinity_hse06_eV": 2.78, "gap_at_face_eV": 2.49, "tensile_surface_stress_averaged_over_directions_N_per_m": 0.1, "outer_atoms_move_out_from_slab_middle_A": {"Cs": -0.53}}, "ground_state": {"method": "r²SCAN", "program": "dft", "energy_above_hull_meV_per_atom": 0, "magnetic_order": "none"}, "notes_on_the_results": {"notes": ["The band edges in HSE06 rest on its gap for the crystal, of 4.24 eV. Spin–orbit coupling, which is left out, may narrow this gap, as it does those of UO₃'s forms by 0.4 to 1.0 eV (Wei et al., 2025). Without it, HSE06's gaps for four of those are 0.3 to 1.3 eV wider than the measured ones. A uranyl group also absorbs light from about 2.5 eV (Skrodzki et al., 2018, Sci. Rep. 8, 11629), by an excitation within the group, which a band gap leaves out.", "The values leave out spin–orbit coupling, which takes the crystal's gap from 2.49 to 2.24 eV, and can move both band edges.", "The remaining notes are on the crystal's structure and ground state.", "The ground state's band edges weren't searched for again with spin–orbit coupling, so its gap with that may be too wide."]}, "run_times": {"this_property": ["The learned potential PET-OMat, first guess at the structure, which DFT may not use (46 atoms): 10 s on 4 vCPUs (AMD EPYC).", "The learned potential PET-OMat, screening and relaxations of candidate slabs, 4 runs: from 3.4 min (at most 128 atoms, 1 face) to 13 min (at most 200 atoms, 7 faces) on 16 vCPUs (Intel Xeon), summing to 26 min.", "r²SCAN relaxation in a fixed cell, 6 runs (4 k-points, cell with vacuum): from 68 s (92 atoms, 8 steps) to 3.5 min (138 atoms, 11 steps) on 16 vCPUs (AMD EPYC), summing to 11 min.", "r²SCAN single point, 7 runs (cell with vacuum): from 42 s (92 atoms, 4 k-points) to 99 s (138 atoms, 9 k-points) on 16 vCPUs, summing to 8.5 min.", "r²SCAN single point, 3 runs (46 atoms): from 31 s (3×3×3 k-mesh) to 47 s (24 k-points) on 4 vCPUs (AMD EPYC), summing to 1.9 min.", "r²SCAN single point with band energies, 4 runs: from 12 s (46 atoms, 3×3×3 k-mesh, bands at 1 k-point) to 4.6 min (138 atoms, 9 k-points, bands at 14 k-points, cell with vacuum) on 16 vCPUs, summing to 10 min.", "HSE06 single point with band energies (46 atoms, 3×3×3 k-mesh, bands at 2 k-points): 4.6 min on 32 vCPUs (AMD EPYC).", "HSE06 single point (92 atoms, 4 k-points, cell with vacuum): 50 min on 32 vCPUs (Intel Xeon).", "Together these used 44 vCPU-hours.", "These runs were for 3 cuts of its faces together."]}}